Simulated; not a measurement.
{"material": "amorphous Ti₀.₆Ge₀.₄O₂ on GaN", "family": "amorphous insulators on GaN and silicon carbide", "design": {"channel": "GaN", "host": "Ti", "guest": "Ge", "share": 0.4, "nitrogen": 0}, "what": "one cell of amorphous Ti₀.₆Ge₀.₄O₂", "formula": "Ti21Ge14O70", "method": "Quenched from the melt with the learned potential PET-MAD, which also gave the vibrations, and relaxed with its cell in r²SCAN (our DFT code). The gap with vibrations is from one snapshot, so its difference from the gap at rest is noisy. A gap is at Γ. It passes over one filled level for every 20 anions, and up to as many empty ones that are spread over fewer than ten atoms. The optical permittivity is from r²SCAN in VASP.", "check_against_measurements": {"summary": "Barriers for holes were compared with 18 photoemission values from three groups, mostly of simple oxides on GaN. A change of insulator within one group's values was 0.63 eV off, against 1.03 eV for predicting no change, but among the metal oxides alone it was hardly better than predicting no change. Barriers for electrons failed the same check (1.6 eV off, no better than no change), and oxynitrides, the interface's own dipole and the other properties are unchecked.", "properties": {"barrier for holes": {"bar": "missed, with an error in a change of 0.63 eV, where 0.5 was allowed and predicting no change gives 1.03", "least_change_taken_as_resolved": "0.65 eV"}}, "failed": {"barrier for electrons": "an error in a change of 1.63 eV, against a bar of 0.50 and 1.60 for predicting no change"}}, "known_limit": "Against 12 measured cases on GaN and SiC, ten of this method's conduction edges were within about 0.8 eV, as often high as low. MgO's was about 3 eV too low, and that of an oxide of Al and Ti 1.5 eV too high. So a change in the barrier for electrons between insulators was no better than predicting none.", "caveats": ["By our own rule, a cell is partly crystallised if its cations' strongest Bragg peak is over half a perfect crystal's. Glassy ones have 0.15 to 0.4 of it, and some lie between.", "The hybrid's gaps of these glasses can miss those of real films by about 2 eV either way. Silica's is 9.9 eV against a measured 8.9 (Afanas'ev and Stesmans, 2000), and MgO's barriers on GaN are 2.3 eV for holes and 0.1 for electrons, against a measured 1.2 and 2.8 (Supardan and colleagues, 2019)."], "quench_ps": 14.7, "partly_crystallised": false, "density_g_cm3": 3.192, "optical_permittivity_zz": 3.451, "gap_ev": {"r2scan": 3.672, "hse06": 4.778, "dielectric_dependent_pbe0": 5.952, "dielectric_dependent_pbe0_with_vibrations": 5.893}, "cations": {"Ge": {"anions_around": 4.214, "median_bond_angstrom": 1.754}, "Ti": {"anions_around": 4.714, "median_bond_angstrom": 1.84}}, "largest_force_left_ev_angstrom": 0.036, "structure_from_learned_potential": {"lattice_angstrom": [[11.802, 0.0, 0.0], [0.0, 11.802, 0.0], [0.0, 0.0, 11.802]], "sites_fractional": [["O", 0.9446, 0.2752, 0.2127], ["O", 0.3313, 0.879, 0.6962], ["O", 0.8095, 0.7224, 0.5537], ["O", 0.3993, 0.9193, 0.0033], ["O", 0.5586, 0.0181, 0.3592], ["O", 0.7942, 0.5584, 0.0349], ["O", 0.5046, 0.4054, 0.672], ["Ti", 0.3727, 0.7006, 0.2007], ["Ti", 0.6414, 0.1366, 0.3996], ["O", 0.1047, 0.8658, 0.7876], ["Ti", 0.1084, 0.7123, 0.8196], ["O", 0.4405, 0.6431, 0.798], ["O", 0.1698, 0.0468, 0.6209], ["Ti", 0.9736, 0.5831, 0.3454], ["Ti", 0.2742, 0.2833, 0.1649], ["O", 0.8476, 0.8145, 0.0883], ["Ge", 0.6203, 0.2127, 0.1309], ["O", 0.8426, 0.8725, 0.7246], ["O", 0.2063, 0.6612, 0.6924], ["O", 0.383, 0.4554, 0.899], ["Ge", 0.9168, 0.7895, 0.6272], ["Ge", 0.2652, 0.8594, 0.0249], ["Ti", 0.8495, 0.6934, 0.983], ["O", 0.7828, 0.1039, 0.3516], ["O", 0.4072, 0.3199, 0.2286], ["O", 0.211, 0.5099, 0.5094], ["Ti", 0.3453, 0.6109, 0.9209], ["O", 0.035, 0.645, 0.4743], ["O", 0.85, 0.3188, 0.9952], ["O", 0.2955, 0.2761, 0.6178], ["Ge", 0.833, 0.7915, 0.2388], ["O", 0.7113, 0.7069, 0.2707], ["O", 0.6431, 0.5995, 0.6873], ["O", 0.9417, 0.6854, 0.2406], ["Ti", 0.908, 0.2051, 0.0837], ["O", 0.5894, 0.4673, 0.2828], ["Ge", 0.1124, 0.593, 0.5928], ["O", 0.6872, 0.1494, 0.5491], ["O", 0.5387, 0.7857, 0.6493], ["Ge", 0.5053, 0.3565, 0.334], ["O", 0.1608, 0.9622, 0.011], ["O", 0.4015, 0.6352, 0.0608], ["O", 0.6222, 0.3434, 0.0656], ["Ti", 0.5558, 0.517, 0.768], ["Ti", 0.449, 0.2955, 0.5877], ["Ge", 0.338, 0.5523, 0.4505], ["Ge", 0.9913, 0.3529, 0.5865], ["O", 0.6317, 0.8244, 0.4527], ["O", 0.6284, 0.9723, 0.7608], ["O", 0.1723, 0.2659, 0.2778], ["Ti", 0.7777, 0.9766, 0.0741], ["O", 0.9004, 0.0858, 0.6333], ["Ti", 0.0196, 0.0398, 0.5524], ["Ti", 0.6932, 0.5661, 0.3395], ["O", 0.9948, 0.3309, 0.4414], ["O", 0.489, 0.1137, 0.8891], ["O", 0.4815, 0.7924, 0.2504], ["O", 0.0027, 0.686, 0.691], ["O", 0.4863, 0.1665, 0.6642], ["O", 0.3306, 0.6025, 0.3112], ["O", 0.063, 0.479, 0.2747], ["O", 0.6579, 0.4548, 0.8642], ["Ti", 0.6553, 0.7113, 0.5649], ["Ge", 0.0452, 0.3362, 0.3038], ["O", 0.2272, 0.0744, 0.8185], ["O", 0.5124, 0.1114, 0.118], ["O", 0.1917, 0.5493, 0.8961], ["O", 0.6205, 0.2464, 0.2752], ["O", 0.0362, 0.1696, 0.0033], ["O", 0.7463, 0.7521, 0.89], ["Ge", 0.2413, 0.4085, 0.9177], ["Ti", 0.4008, 0.7402, 0.6682], ["O", 0.223, 0.3849, 0.0634], ["O", 0.8523, 0.3283, 0.6276], ["O", 0.6234, 0.5966, 0.4676], ["O", 0.6997, 0.1919, 0.7794], ["O", 0.4175, 0.4254, 0.4474], ["O", 0.7455, 0.1411, 0.0886], ["Ti", 0.1718, 0.1094, 0.9709], ["O", 0.8357, 0.5156, 0.367], ["O", 0.2497, 0.7529, 0.9189], ["Ti", 0.7873, 0.1905, 0.6513], ["O", 0.009, 0.0758, 0.4026], ["Ti", 0.7452, 0.9005, 0.8358], ["O", 0.9137, 0.0444, 0.1609], ["O", 0.2576, 0.7949, 0.1568], ["O", 0.0037, 0.8893, 0.5577], ["O", 0.6369, 0.9467, 0.9974], ["O", 0.5243, 0.2558, 0.4488], ["Ti", 0.734, 0.421, 0.9905], ["Ge", 0.2102, 0.9504, 0.7304], ["Ti", 0.5988, 0.8712, 0.3175], ["Ge", 0.5068, 0.0189, 0.0013], ["O", 0.0444, 0.4716, 0.6522], ["Ge", 0.9014, 0.0278, 0.3101], ["O", 0.8388, 0.9791, 0.934], ["O", 0.903, 0.8817, 0.3356], ["O", 0.7193, 0.9142, 0.2184], ["O", 0.3902, 0.6609, 0.5366], ["O", 0.1981, 0.2864, 0.8459], ["Ge", 0.5753, 0.1098, 0.7679], ["O", 0.99, 0.6909, 0.917], ["Ti", 0.2005, 0.2044, 0.7054], ["O", 0.067, 0.2349, 0.6405], ["O", 0.2749, 0.1594, 0.0704]]}, "structure_after_r2scan": {"lattice_angstrom": [[11.781, -0.116, -0.042], [-0.116, 11.687, -0.118], [-0.042, -0.118, 11.873]], "sites_fractional": [["O", 0.9432, 0.2802, 0.2094], ["O", 0.3359, 0.8784, 0.6986], ["O", 0.8144, 0.7311, 0.5471], ["O", 0.4025, 0.9145, 0.012], ["O", 0.5565, 0.018, 0.3537], ["O", 0.8001, 0.5603, 0.0375], ["O", 0.5207, 0.4076, 0.6652], ["Ti", 0.3718, 0.6913, 0.1976], ["Ti", 0.6396, 0.1388, 0.3983], ["O", 0.1108, 0.8636, 0.7901], ["Ti", 0.1109, 0.7083, 0.8215], ["O", 0.4445, 0.6316, 0.792], ["O", 0.1744, 0.047, 0.6256], ["Ti", 0.9711, 0.5862, 0.3495], ["Ti", 0.2667, 0.2865, 0.1635], ["O", 0.849, 0.8159, 0.0933], ["Ge", 0.6218, 0.2178, 0.1308], ["O", 0.8531, 0.8655, 0.7314], ["O", 0.2128, 0.6588, 0.6927], ["O", 0.3662, 0.447, 0.9041], ["Ge", 0.9254, 0.789, 0.6267], ["Ge", 0.2676, 0.8529, 0.0272], ["Ti", 0.8515, 0.6965, 0.9838], ["O", 0.7812, 0.1143, 0.3474], ["O", 0.4025, 0.3211, 0.226], ["O", 0.2055, 0.5058, 0.5033], ["Ti", 0.3476, 0.6045, 0.9158], ["O", 0.0358, 0.6467, 0.4794], ["O", 0.8526, 0.3181, 0.99], ["O", 0.3011, 0.2808, 0.6332], ["Ge", 0.8321, 0.7937, 0.2422], ["O", 0.7086, 0.71, 0.2743], ["O", 0.6656, 0.6101, 0.6888], ["O", 0.9412, 0.6909, 0.2485], ["Ti", 0.9071, 0.2056, 0.0813], ["O", 0.5827, 0.47, 0.2866], ["Ge", 0.1147, 0.5903, 0.5935], ["O", 0.6861, 0.1463, 0.548], ["O", 0.536, 0.7797, 0.6492], ["Ge", 0.4996, 0.355, 0.3352], ["O", 0.1613, 0.953, 0.0148], ["O", 0.4048, 0.6332, 0.0552], ["O", 0.6284, 0.3494, 0.0671], ["Ti", 0.5731, 0.525, 0.7599], ["Ti", 0.4535, 0.2925, 0.5911], ["Ge", 0.3325, 0.5487, 0.4444], ["Ge", 0.9932, 0.3492, 0.5824], ["O", 0.6331, 0.8324, 0.4551], ["O", 0.6389, 0.9687, 0.7551], ["O", 0.1692, 0.2697, 0.2798], ["Ti", 0.7762, 0.9757, 0.0772], ["O", 0.899, 0.0812, 0.6366], ["Ti", 0.0218, 0.0465, 0.5559], ["Ti", 0.6891, 0.5691, 0.3433], ["O", 0.9853, 0.3431, 0.4367], ["O", 0.4871, 0.102, 0.8805], ["O", 0.48, 0.7844, 0.2548], ["O", 0.0068, 0.6827, 0.6913], ["O", 0.4904, 0.1621, 0.6621], ["O", 0.3259, 0.5913, 0.3037], ["O", 0.0607, 0.4861, 0.2731], ["O", 0.6629, 0.4585, 0.8627], ["Ti", 0.659, 0.72, 0.5645], ["Ge", 0.0437, 0.3423, 0.303], ["O", 0.2278, 0.0761, 0.8227], ["O", 0.5108, 0.1185, 0.1098], ["O", 0.1835, 0.552, 0.8949], ["O", 0.6158, 0.2496, 0.2753], ["O", 0.0329, 0.163, 0.0026], ["O", 0.7448, 0.751, 0.8939], ["Ge", 0.2214, 0.4093, 0.9212], ["Ti", 0.396, 0.7338, 0.6661], ["O", 0.2048, 0.3853, 0.0656], ["O", 0.8556, 0.3248, 0.6286], ["O", 0.6202, 0.6009, 0.472], ["O", 0.7005, 0.1924, 0.7803], ["O", 0.4132, 0.4235, 0.4468], ["O", 0.7453, 0.1433, 0.0909], ["Ti", 0.1674, 0.1004, 0.9735], ["O", 0.8306, 0.5191, 0.3679], ["O", 0.2559, 0.7493, 0.9161], ["Ti", 0.7873, 0.1868, 0.6522], ["O", 0.0068, 0.0846, 0.4076], ["Ti", 0.7525, 0.8989, 0.8367], ["O", 0.9128, 0.0464, 0.1642], ["O", 0.2576, 0.7855, 0.1556], ["O", 0.0116, 0.8924, 0.5617], ["O", 0.6378, 0.9478, 0.9953], ["O", 0.5202, 0.2536, 0.4484], ["Ti", 0.7398, 0.4218, 0.9875], ["Ge", 0.2149, 0.9498, 0.7317], ["Ti", 0.598, 0.8694, 0.3179], ["Ge", 0.5076, 0.018, 0.9983], ["O", 0.0497, 0.4667, 0.6538], ["Ge", 0.8998, 0.036, 0.3127], ["O", 0.8431, 0.9784, 0.9391], ["O", 0.8947, 0.89, 0.3413], ["O", 0.7149, 0.9155, 0.2164], ["O", 0.3826, 0.6632, 0.5289], ["O", 0.175, 0.2894, 0.8424], ["Ge", 0.5784, 0.1035, 0.7646], ["O", 0.991, 0.6949, 0.9171], ["Ti", 0.1983, 0.2052, 0.708], ["O", 0.0709, 0.2268, 0.6207], ["O", 0.2707, 0.1605, 0.0695]]}, "run_times": ["r²SCAN and HSE06 on the channel's crystal in our DFT code (4 atoms): 11 s on 16 vCPUs (Intel Xeon).", "melt, quench and vibrations of the glass with PET-MAD, 6 runs (105 atoms): 1,888 to 2,292 s each on 4 vCPUs (AMD EPYC).", "r²SCAN relaxation of the glass in our DFT code, 6 runs (105 atoms): 163 to 594 s each on 16 vCPUs (AMD EPYC, Intel Xeon).", "levels of the glass in our DFT code, once with HSE06 and twice with dielectric-dependent PBE0, 6 runs (105 atoms): 386 to 1,176 s each on 16 vCPUs (AMD EPYC, Intel Xeon).", "melt and quench of the insulator on the channel with PET-MAD, 10 runs (291 atoms): 1,417 to 1,939 s each on 16 vCPUs (AMD EPYC).", "r²SCAN relaxation of the stack in our DFT code, 10 runs (381 atoms): 364 to 1,526 s each on 16 vCPUs (AMD EPYC, Intel Xeon)."]}